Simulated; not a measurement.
{"formula": "RuSeS", "space_group": "P2_13", "property": "Mössbauer parameters", "of": {"nucleus": "99Ru"}, "method": {"name": "r²SCAN", "program": "dft", "known_error": "In our tests its isomer shifts missed 11 measured ones by 0.06 mm/s on average, of a range of 1.9."}, "notes": ["The parameters are for atoms at rest. Velocities are for the γ ray of 89.4 keV. The coupling is eQVzz, for the excited level's tabulated quadrupole moment Q of +231 mb (Stone, IAEA, INDC(NDS)-0833, 2021).", "The isomer shift is against Ru metal, from the density at the nucleus by a straight line that is fitted to the measured shifts of 11 sites. Four of those are complex ions, which we calculated in salts of our own choice. We haven't compared this nucleus's calculated couplings with measured ones."], "structure": {"cell": {"a": 5.804}, "sites": [["Ru", "4a", 0.008, 0.008, 0.008], ["Se", "4a", 0.3821, 0.3821, 0.3821], ["S", "4a", 0.6151, 0.6151, 0.6151]], "relaxed_in": "r²SCAN", "starting_structure": "a calculated one from the Materials Project"}, "values": {"sites": {"Ru": {"isomer_shift_mm_per_s": -0.52, "quadrupole_coupling_mm_per_s": -0.39, "Vzz_1e21_V_per_m2": -4.98, "asymmetry": 0, "Vzz_axis": "along ⟨111⟩"}}}, "ground_state": {"method": "r²SCAN", "program": "dft", "energy_above_hull_meV_per_atom": 18, "magnetic_order": "none"}, "notes_on_the_results": {"notes": ["By Löwdin's projections, Ru's d orbitals hold 7.37 electrons, and dxy + dx²−y² − (dxz + dyz)/2 − dz² is −0.20, with z along the axis of Vzz. These counts move charge from anions to cations, so they compare only between sites with like neighbours, and to about 0.03 electron. A positive imbalance makes Vzz more positive, but uneven p orbitals, which aren't counted, often outweigh it.", "The remaining notes are on the crystal's structure and ground state.", "At its size, the gap in r²SCAN is typically 20 to 40% too narrow, by our tests, and can be under half the real one."]}, "run_times": {"this_property": ["r²SCAN single point with electric field gradients (12 atoms, 250 k-points): 13 s on 4 vCPUs (AMD EPYC).", "r²SCAN single point (12 atoms, 250 k-points): 19 s on 4 vCPUs (AMD EPYC).", "Together these used 2.1 vCPU-minutes."]}}